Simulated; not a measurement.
{"formula": "Cu2CdGeSeS3", "space_group": "Cm", "property": "point defect", "of": {"defect": "Cd vacancy"}, "method": {"name": "HSE06 supercell at one k-point, with the atoms held where r²SCAN left them after a search in PBEsol, and corrected for its size", "program": "VASP 6.6.1, with our DFT code for the band gap and the permittivities, and pydefect 0.10.1 for the correction"}, "notes": ["Charges from +2 to −2 were calculated, in a supercell of 48 atoms whose images lie 10.3 Å apart. There, at one mean-value k-point, away from Γ, VASP relaxed 26 defect structures with PBEsol, and then, with r²SCAN, the best at each charge that the defect held. A relaxation stops, often at its first step in the second functional, once it is predicted to gain under 4 meV more in the first or 8 meV in the second, and that gain is counted. One that runs out of steps may have up to 50 meV left. The size correction (after Kumagai and Oba) uses a static permittivity of 11.4 to 11.7 by axis.", "At a charge of 0 or above, the vacancy's holes can bond the anions around it in many ways. So further starting structures brought those anions together, or moved one towards the empty site. The most promising new structures, if any, were also relaxed in r²SCAN, and count where it finds them clearly lower. A still lower one isn't ruled out.", "The remaining notes are on the crystal's structure and ground state.", "r²SCAN puts Cu's and Ag's filled d levels too high, so such a compound's gap is typically 0.6 to 1.1 eV too narrow, and can close."], "values": {"host_band_gap_eV": 1.41, "stable_charges": null, "transition_levels": [{"charges": "0/-1", "above_valence_band_eV": null, "below_conduction_band_eV": null}, {"charges": "-1/-2", "above_valence_band_eV": null, "below_conduction_band_eV": null}]}, "structure": {"cell": {"a": 7.872, "b": 7.862, "c": 6.581, "beta": 126.17}, "sites": [["Cu", "4b", 0, 0.2353, 0], ["Cd", "2a", 0.4909, 0, 0.4775], ["Ge", "2a", 0.9838, 0, 0.4829], ["Se", "2a", 0.3571, 0, 0.762], ["S", "2a", 0.8914, 0, 0.7488], ["S", "4b", 0.3561, 0.2743, 0.2184]], "relaxed_in": "r²SCAN", "starting_structure": "a calculated one from the Open Quantum Materials Database"}, "ground_state": {"method": "r²SCAN", "program": "our DFT code", "energy_above_hull_meV_per_atom": 14, "magnetic_order": "none"}, "notes_on_the_results": {"notes": ["VASP then ran HSE06 on two of the defect's structures and on the perfect cell, with the atoms held. Those are the states that were stable in r²SCAN or might become so, and the hybrid hasn't tested any other charge. The valence-band top is the perfect cell's highest level, moved by r²SCAN's step from its k-point to the true top, and the gap of 1.4 eV is HSE06's by our DFT code.", "As the Fermi level rises through the gap, the defect's charge seems to go from 0 to −1, then −2. (0/−1) isn't settled: at a charge of −1, no state was found that holds its hole, but with a calculated band mass of 0.64 free-electron masses that would be bound too tightly for a hydrogen-like model. The charge of 0 may not be stable at all, since the state at a charge of −1 may lie lower. (−1/−2) isn't settled: at a charge of −1, no state was found that holds its hole, but with a calculated band mass of 0.64 free-electron masses that would be bound too tightly for a hydrogen-like model. Whatever that state's energy, the charges 0 and −2 cross 0.24 eV above the valence-band top and 1.17 eV below the conduction-band bottom. No positive state was found to be stable in the gap.", "Counting from the valence-band top, the study from r²SCAN's energies, in the same gap, has (0/−2) unsettled at 0.28 eV.", "At a charge of −2, its 3 nearest S (at first 2.55 Å away) move about 0.15 Å inwards, and its nearest Se (at first 2.63 Å away) moves about 0.25 Å inwards. At a charge of 0, its 3 nearest S (at first 2.55 Å away) move by 0.2 to 0.6 Å inwards, and its nearest Se (at first 2.63 Å away) moves about 0.65 Å inwards, and one S and one Se have formed a bond of 2.36 Å."], "on_the_method": {"known_error": "This sort of defect wasn't checked systematically, but donors' levels deeper than 0.1 eV were 0.3 eV from measured ones on average, and anion vacancies' 0.5 eV."}}, "run_times": {"this_property": ["Our DFT code, r²SCAN single point (8 atoms, 60 k-points): 10 s on 4 vCPUs (Intel Xeon 6975P-C).", "Our DFT code, HSE06 single point with band energies (8 atoms, 100 k-points, bands at 2 k-points): 41 s on 16 vCPUs (AMD EPYC).", "Our DFT code, r²SCAN single point with band energies (8 atoms, 128 k-points, bands at 4 k-points): 9 s on 4 vCPUs (AMD EPYC).", "Our DFT code, r²SCAN DFPT Γ-point phonons, permittivity and Born charges with their ground state (8 atoms, 245 k-points, further k-points of its own for the field's response): 5.5 min on 4 vCPUs (AMD EPYC 9R45).", "pydefect, finite-size charge corrections, 18 runs: 2 s each on 4 vCPUs, summing to 36 s.", "Its runs, timed or not, include those on the perfect crystal, and the semilocal search for the defect's structures."]}}